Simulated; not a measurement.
{"formula": "Na2S2", "space_group": "P6_3/mmc", "property": "relaxed structure and ground state", "method": {"name": "rVV10", "program": "VASP 6.6.1", "in_general": "The crystal is relaxed with density functional theory in VASP, a plane-wave PAW code, using rVV10, a nonlocal van der Waals functional, with spin. DFT starts from a learned potential's guess (PET-MAD or PET-OMat) where that lies near the starting structure, and from the starting structure too where the guess goes far. A few collinear magnetic orders are tried wherever a moment survives, and the relaxation keeps the starting symmetry unless such an order lowers it. All this is at 0 K, for perfectly ordered crystals, without zero-point energy, spin–orbit coupling or a Hubbard U. VASP gives the energies, forces and stresses, and our own optimiser moves the atoms and the cell, with the stress corrected for the finite cutoff.", "caveats": ["This is β-Na₂S₂, one of its two hexagonal forms."]}, "notes": ["Its formula, as written here, counts as 2 formula units."], "structure": {"cell": {"a": 4.462, "c": 10.161}, "sites": [["Na", "2a", 0, 0, 0], ["Na", "2c", "1/3", "2/3", 0.25], ["S", "4f", "1/3", "2/3", 0.6417]], "relaxed_in": "rVV10", "starting_structure": "a calculated one from the Materials Project", "before_relaxation": {"space_group": "P6_3/mmc", "cell": {"a": 4.452, "c": 10.176}, "sites": [["Na", "2a", 0, 0, 0], ["Na", "2c", "1/3", "2/3", 0.25], ["S", "4f", "1/3", "2/3", 0.6442]]}}, "values": {"volume_Å3_per_atom": 21.9, "density_g_per_cm3": 2.09, "formation_energy_eV_per_atom": -0.924, "band_gap_eV": 1.07, "least_direct_gap_eV": 1.07, "magnetic_order": "none"}, "notes_on_the_results": {"notes": ["Relaxed Na₂S₂ (its formula unit is taken as NaS): space group P6_3/mmc, 8 atoms in the primitive cell, 21.90 Å³ per atom, 2.09 g/cm³", "Neighbours: Na1 has 6 S at 2.95 Å [NaS₆ octahedron, angles 82 to 98°]. Na2 has 6 S at 2.80 Å. S has 1 S at 2.20 Å and 6 Na (3 at 2.80 and 3 at 2.95 Å). The shortest Na–Na distance is 3.62 Å.", "Formation energy: −0.924 eV per atom, from bcc Na (space group Im-3m) and orthorhombic S₈ (space group Fddd).", "Magnetism: no moments survive from a start with parallel spins.", "Band gap (rVV10): 1.07 eV, direct, at Γ."]}, "run_times": {"this_calculation": ["VASP, rVV10 single point, 2 runs (8 atoms): 15 s (32 k-points, spin-polarised, light settings) and 21 s (147 k-points) on 16 vCPUs (Intel Xeon).", "The learned potential PET-OMat, finite-difference Hessian to precondition DFT's relaxation (8 atoms): 9 s on 4 vCPUs (Intel Xeon).", "VASP, rVV10 relaxation (8 atoms, 32 k-points, 3 steps): 60 s on 16 vCPUs (Intel Xeon).", "VASP, rVV10 single point with band energies (8 atoms, 75 k-points, bands at 48 k-points): 44 s on 16 vCPUs (AMD EPYC).", "Together these used 38 vCPU-minutes."]}}